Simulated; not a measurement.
{"formula": "MnCu7", "space_group": "Fm-3m", "property": "orbital make-up of the electronic states", "method": {"name": "r²SCAN, with Löwdin's projections of the states", "program": "our DFT code", "known_error": "In our tests on 61 crystals, our DFT code and VASP agreed within 0.05 eV on a centre and 1 point on a share nine times in ten, but another choice of orbitals often changes a share by 10 to 60% of itself, and typically moves a centre by 0.1 eV, or by 0.3 for an early metal's d and 0.7 for a metal's p."}, "notes": ["Our DFT code projects the states on free atoms' orbitals, made orthogonal by Löwdin's method, and our own script averages over energy, so counts and shares are approximate.", "A shell's centre is the mean energy of the middle 80% of its filled states, over all its element's atoms, and its marks are the means around their 10% and 90% points. Its count includes its share of the bonds, so a formally empty shell has one too.", "Energies are from the Fermi level, and states are counted down to −12 eV. A shell may have gaps between its marks, so its centre is a mean and needn't be a level. Weight in a distant band can pull a mark far out, and the centre too.", "Densities of states are of both spins, and are converged to about 5%, except beside narrow peaks and in dips. Those at the Fermi level are averaged over about 0.1 eV, so beside a steep edge they take in its tail.", "The remaining notes are on the crystal's structure and ground state.", "r²SCAN can give a metal moments that are too large, or that the real one lacks, and can choose the wrong order."], "caution": "Some of these results are doubtful; see the notes after them.", "values": {"filled_shells": {"Mn 3d": {"electrons_per_atom": 5.6, "centre_eV": -3.43, "lower_mark_eV": -5.2, "upper_mark_eV": -1.6}, "Cu 3d": {"electrons_per_atom": 9.8, "centre_eV": -3.11, "lower_mark_eV": -4.6, "upper_mark_eV": -1.9}}, "states_at_the_fermi_level_per_eV_per_atom": 0.33, "mean_states_per_eV_per_atom_in_ranges_from_the_fermi_level": {"−1.5 to 0 eV": 0.37, "−0.3 to 0 eV": 0.37, "0 to 0.3 eV": 0.32, "0 to 1.5 eV": 0.4}, "shares_at_the_fermi_level_percent": {"Cu 3d": 27, "Mn 3d": 15, "the rest": 58}, "states_at_the_fermi_level_per_eV_per_atom_of_its_element": {"Mn 3d": 0.4, "Cu 3d": 0.1}}, "structure": {"cell": {"a": 7.248}, "sites": [["Mn", "4a", 0, 0, 0], ["Cu", "4b", 0.5, 0.5, 0.5], ["Cu", "24d", 0, 0.25, 0.25]], "relaxed_in": "r²SCAN", "starting_structure": "an ordered model of a disordered alloy, made by putting other elements into a structure from the Materials Project or the Crystallography Open Database and relaxing it with the learned potential PET-OMat"}, "ground_state": {"method": "r²SCAN", "program": "our DFT code", "energy_above_hull_meV_per_atom": 37, "magnetic_order": "antiferromagnetic"}, "notes_on_the_results": {"notes": ["Within 1.5 eV of the Fermi level the density of states, per eV and atom and averaged over about 0.1 eV, is highest (0.72) at +0.90 eV. It stays above half of that from +0.68 to +1.23 eV. Within 1.5 eV of the Fermi level it is lowest (0.27) at +1.45 eV.", "The rest of the states lies in shells that aren't named, such as most elements' outer s, or in no orbital, as between the atoms. At the Fermi level it is so large that the named shells are a poor description. Most metals' empty p shells aren't projected on, so their neighbours' counts and shares take in part of that weight.", "The remaining notes are on the crystal's structure and ground state.", "In its magnetic order, a distortion strains the crystal by up to 0.5%, which is averaged out in the structure that is given."]}, "run_times": {"this_property": ["Our DFT code, r²SCAN single point with density of states (16 atoms, 245 k-points, 1,521-point k-mesh for the density of states, spin-polarised): 34 s on 16 vCPUs (Intel Xeon)."]}}